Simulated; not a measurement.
{"formula": "CoAs3", "space_group": "Im-3", "property": "doping limits", "method": {"name": "r²SCAN supercells of the charged native defects, at one k-point, corrected for their size, and set against HSE06's band edges", "program": "VASP 6.6.1, with our DFT code for the band edges and the permittivity, and pydefect 0.10.1 for the correction", "known_error": "Where two crystals' limits differed by 0.75 eV or more, the one with the lower value had reached the higher measured carrier density in 26 of 26 p-type pairs, mostly against three oxides, and 36 of 47 n-type ones, and in wide gaps the limits can be too hopeful by 0.7 eV or more."}, "notes": ["A limit is the Fermi level at which the first of these native defects costs nothing, and says nothing of whether a dopant dissolves or is shallow."], "caution": "The crystal's structure or ground state is in some doubt; see the notes after the results.", "structure": {"cell": {"a": 8.2}, "sites": [["Co", "8c", 0.25, 0.25, 0.25], ["As", "24g", 0, 0.1507, 0.3417]], "relaxed_in": "r²SCAN", "starting_structure": "a measured one from the Crystallography Open Database"}, "values": {"host_band_gap_eV": 0.61, "p_type_limit_above_valence_band_eV": -1.28, "n_type_limit_below_conduction_band_eV": -0.66, "growth_for_these_limits": "the best for each doping"}, "ground_state": {"method": "r²SCAN", "program": "our DFT code", "energy_above_hull_meV_per_atom": 0, "magnetic_order": "none"}, "notes_on_the_results": {"notes": ["The limits are from vacancies of Co and As; the vacancy of a whole As₄ group; interstitial Co and As; the antisites Co on As and As on Co. Net charges are in brackets, with any spin. The elements' usual charges are no guide here, so each is taken with its electrons paired at growing charges of both signs, up to one that is too great for it, and beyond 4 only as far as its ions' full charges lead. Unpaired electrons are tried where one of those states has a level for them. A listed state needn't be the defect's stable one anywhere in the gap, and at a high charge may include carriers that the host traps beside it. High spins are tried on an added Co atom, but seldom on those around a defect. A defect that rebuilds its bonds in a way that wasn't calculated may cost less, which would make a limit too hopeful. No group was calculated as an interstitial. The supercell has 64 atoms, and its images lie 11.6 Å apart. There, at one mean-value k-point, away from Γ, VASP relaxed 113 defect structures with PBEsol, and then, with r²SCAN, each defect's best at each charge that it held. A relaxation stops, often at its first step in the second functional, once it is predicted to gain under 4 meV more in the first or 8 meV in the second, and that gain is counted. One that runs out of steps may have up to 50 meV left. The size correction (after Kumagai and Oba) uses a static permittivity of 24, from our DFT code's perturbation theory with r²SCAN. That functional gives this crystal a direct gap of only 0.18 eV, so the permittivity is a rough one, from a coarse k-mesh that avoids the points of high symmetry.", "Aligned by the mean electrostatic potential, HSE06's valence-band top lies 0.06 eV below r²SCAN's, and its conduction-band bottom 0.41 eV above r²SCAN's, whose gap is 0.13 eV with the supercell's settings. HSE06 may make the gap of a non-magnetic compound of Co far too wide, as it does that of pyrite, FeS₂, by over 1 eV, and the limits then too deep. The chemical potentials are bounded by the crystal's competing phases, calculated in our DFT code with r²SCAN at 0 K. Any lower form of its own formula is ignored.", "p-type limit: −1.28 eV, counted from the valence-band top into the gap, and so inside the band. Only with the Fermi level there would interstitial As (3+) cost nothing. This is in the growth that favours p-type doping most, with chemical potentials, counted from the elements at 0 K, of −0.22 eV for Co and −0.31 eV for As, in equilibrium with solid CoAs₂ from the Materials Project.", "In that growth, with the Fermi level at the valence-band top, the formation energies, in the order in which the donors would pin it, are 3.83 eV for interstitial As (3+), 7.44 eV for As on Co (5+, spin 1/2), 6.02 eV for As on Co (4+, spin 1), 4.53 eV for interstitial Co (3+), 4.73 eV for As on Co (3+, spin 1/2), 3.33 eV for interstitial As (2+, spin 1/2), 3.42 eV for interstitial Co (2+, spin 1/2), 5.14 eV for the As vacancy (3+), 3.63 eV for As on Co (2+), 7.79 eV for Co on As (4+), 6.12 eV for the Co vacancy (3+), 4.15 eV for the As vacancy (2+, spin 1/2), 4.20 eV for Co on As (2+, spin 1), 2.42 eV for interstitial Co (+, spin 1), 5.24 eV for the Co vacancy (2+, spin 1/2), 2.84 eV for interstitial As (+), 3.18 eV for Co on As (+, spin 1/2), 3.21 eV for the As vacancy (+) and 4.32 eV for the Co vacancy (+). Where a defect costs more at a greater charge, by these energies it never takes that charge with the Fermi level in the gap. Interstitial As (3+) has 3 As at 2.37 to 2.58 Å and 2 Co at 2.51 to 2.59 Å.", "n-type limit: −0.66 eV, counted from the conduction-band bottom into the gap, and so inside the band. Only with the Fermi level there would the Co vacancy (2−, spin 1/2) and the As vacancy (3−, spin 1) cost nothing. This is in the growth that favours n-type doping most, with chemical potentials, counted from the elements at 0 K, of −0.87 eV for Co and −0.09 eV for As.", "In that growth, with the Fermi level at the conduction-band bottom, the formation energies, in the order in which the acceptors would pin it, are 1.32 eV for the Co vacancy (2−, spin 1/2), 1.98 eV for the As vacancy (3−, spin 1), 2.78 eV for the As vacancy (4−, spin 1/2), 2.80 eV for Co on As (4−, spin 1), 2.38 eV for the Co vacancy (3−), 2.64 eV for Co on As (3−, spin 1/2), 1.96 eV for the As vacancy (2−, spin 1/2), 2.39 eV for Co on As (2−, spin 2), 2.01 eV for interstitial As (−, spin 1), 2.07 eV for the Co vacancy (−, spin 1), 2.25 eV for the As vacancy (−, spin 1), 2.70 eV for Co on As (−, spin 3/2) and 4.81 eV for interstitial Co (−). Where a defect costs more at a greater charge, by these energies it never takes that charge with the Fermi level in the gap. Around the Co vacancy (2−, spin 1/2), its 6 nearest As (at first 2.33 Å away) move by under 0.05 Å on average.", "The As₄ vacancy (2+), the As₄ vacancy (+), Co on As (6+), Co on As (3+) and Co on As (5+) are left out, since each doesn't hold that charge here, and takes electrons from the valence band or from distant atoms. The As₄ vacancy (2−), the As₄ vacancy (−), interstitial Co (3−), interstitial Co (2−), interstitial As (3−), interstitial As (2−), As on Co (2−) and As on Co (−) are left out, since each doesn't hold that charge here, and gives electrons to the conduction band or to distant atoms. Whether a defect holds a charge was tested only in PBEsol or r²SCAN, so a state that is left out might be held with the Fermi level between r²SCAN's band edge and HSE06's. Both limits lie beyond r²SCAN's own band edges, so such a state could pin the Fermi level sooner. A hole or an electron in a wide orbital that is made of a band's own states is taken to move with that band's edge from r²SCAN to HSE06. The formation energies above include that change, which is 0.13 eV for the Co vacancy (+), 0.26 eV for the Co vacancy (3+), 0.26 eV for the Co vacancy (2+, spin 1/2), 0.13 eV for the As vacancy (3+), 0.06 eV for the As vacancy (2+, spin 1/2), 0.06 eV for interstitial Co (2+, spin 1/2), 0.06 eV for Co on As (2+, spin 1), 0.13 eV for As on Co (4+, spin 1), 0.06 eV for As on Co (3+, spin 1/2), 0.19 eV for As on Co (5+, spin 1/2), 1.65 eV for the Co vacancy (3−), 0.82 eV for the As vacancy (3−, spin 1), 0.41 eV for the As vacancy (2−, spin 1/2), 1.65 eV for the As vacancy (4−, spin 1/2), 1.65 eV for interstitial Co (−), 0.41 eV for Co on As (2−, spin 2), 1.23 eV for Co on As (4−, spin 1) and 0.82 eV for Co on As (3−, spin 1/2). Far inside a band, a charge state that wasn't calculated can form first. So may one that the defect doesn't hold at the band's edge. Such a limit can therefore be too hopeful, by up to about 1 eV.", "The remaining notes are on the crystal's structure and ground state.", "In r²SCAN, a gap as narrow as this crystal's is often half the real one, or less."]}, "run_times": {"this_property": ["Our DFT code, r²SCAN single point (16 atoms, 32 k-points): 14 s on 4 vCPUs (Intel Xeon Platinum 8175M).", "Our DFT code, HSE06 single point with band energies, 2 runs (16 atoms, 4×4×4 k-mesh): 55 s (bands at 2 k-points) and 2.3 min (bands at 1 k-point) on 16 vCPUs.", "Our DFT code, r²SCAN single point with band energies (16 atoms, 4×4×4 k-mesh, bands at 4 k-points): 8 s on 4 vCPUs (Intel Xeon 6975P-C).", "Our DFT code, r²SCAN DFPT permittivity and Born charges with their ground state (16 atoms, 3×3×3 k-mesh): 26 min on 4 vCPUs (Intel Xeon 6975P-C).", "Our DFT code, r²SCAN DFPT Γ-point phonons with their ground state (16 atoms, 3×3×3 k-mesh): 93 min on 4 vCPUs (Intel Xeon Platinum 8124M).", "pydefect, finite-size charge corrections, 163 runs: 2 to 4 s each on 4 vCPUs, summing to 8.0 min.", "Its runs, timed or not, include those on the perfect crystal, and any on an element, but not those behind its hull of competing phases."]}}